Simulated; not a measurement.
{"formula": "Cu2MnTe2", "space_group": "F-43m", "property": "band gap and magnetic moments under pressure", "method": {"name": "r²SCAN, from cells of slightly less and more volume with the shape and atoms relaxed, at 0 K", "program": "dft", "known_error": "In our tests of r²SCAN on nine mostly stiff crystals without moments, the gap's dE/d ln V was on average 1.0 eV from the measured one and its dE/dP 7 meV per GPa, though a soft crystal's error per GPa can be many times that, and those tests say nothing of a magnet's slopes."}, "notes": ["The slopes leave out spin–orbit coupling, which can change them.", "The remaining notes are on the crystal's structure and ground state.", "With spin–orbit coupling a gap in r²SCAN is usually too narrow, so it needn't be nearer the real one than the gap without.", "r²SCAN can choose the wrong magnetic order, or give one to a crystal that really has none."], "caution": "Some of these results are doubtful; see the notes after them.", "structure": {"cell": {"a": 12.035}, "sites": [["Cu", "4a", 0, 0, 0], ["Cu", "4c", 0.25, 0.25, 0.25], ["Cu", "24f", 0.2484, 0, 0], ["Mn", "16e", 0.6259, 0.6259, 0.6259], ["Te", "16e", 0.3729, 0.3729, 0.3729], ["Te", "16e", 0.8711, 0.8711, 0.8711]], "relaxed_in": "r²SCAN", "starting_structure": "a calculated one from the Materials Project"}, "values": {"gap_slope_with_pressure_meV_per_GPa": null, "gap_slope_with_log_volume_eV": null, "least_direct_gap_slope_with_log_volume_eV": 0.65, "log_moment_slope_with_log_volume": 0.21, "hydrostatic_bulk_modulus_GPa": 63.8}, "ground_state": {"method": "r²SCAN", "program": "dft", "energy_above_hull_meV_per_atom": 39, "band_gap_eV": 0.8, "band_gap_with_spin_orbit_eV": 0.63, "magnetic_order": "antiferromagnetic"}, "notes_on_the_results": {"notes": ["With 2% less and more volume (steps of 0.02 in ln V), and the shape and atoms relaxed, in the same magnetic order, the pressure changes by +1.34 and −1.22 GPa, which is a bulk modulus of 63.8 GPa.", "The r²SCAN gap changes by −19 meV when squeezed and by +7 meV when stretched. Those make no single slope, as the bottom of the conduction bands moves to another k-point when squeezed. The squeezed side alone gives a dE/d ln V of 0.95 eV and the stretched side 0.35, and neither counts as a result.", "The least direct gap changes by −15 meV when squeezed and by +11 meV when stretched, so its dE/d ln V is 0.65 eV and its dE/dP is −10.2 meV per GPa.", "The integral of the spin density's size, which is 0.95 μB per atom, changes by −0.42% when squeezed and by +0.40% when stretched, so d ln m/d ln V is 0.21.", "A slope of under 1 eV in the volume is within the method's error, so even its sign is unsure.", "The remaining notes are on the crystal's structure and ground state.", "In its magnetic order, a distortion strains the crystal by up to 0.3% and shifts atoms by up to 0.01 Å, which is averaged out in the structure that is given.", "The ground state's band edges weren't searched for again with spin–orbit coupling, so its gap with that may be too wide.", "Without a U, the gap in r²SCAN of a compound with moments on an open d shell can be several times too narrow."]}, "run_times": {"this_property": ["r²SCAN relaxation in a fixed cell, 6 runs (40 atoms, 54 k-points, spin-polarised): from 1.9 min (2 steps) to 4.5 min (4 steps) on 16 vCPUs (AMD EPYC), summing to 21 min.", "r²SCAN single point with band energies, 3 runs (40 atoms, 54 k-points, bands at 14 k-points, spin-polarised): 1.9 to 2.5 min each on 16 vCPUs, summing to 6.3 min.", "Together these used 7.3 vCPU-hours."]}}